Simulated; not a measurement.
{"material": "amorphous Al₅₆Si₃₄Y₁₀ oxide", "nominal_atomic_percent": {"Al": 20.97, "O": 62.55, "Si": 12.73, "Y": 3.75}, "how_its_cells_were_made": "The learned potential PET-MAD-S 1.6 cooled 6 melts of about 102 atoms (starting temperature 3800 to 4200 K) at 83 to 92 K/ps, with its pressure corrected to DFT's, to 45% of their starting temperature, and then to 300 K in a few ps. VASP, in r²SCAN+rVV10 without spin, then relaxed each glass's atoms and volume at 0 K. Springs kept the hot anions from pairing. So fast a quench leaves more disorder than a real glass has, and the composition may really crystallise or unmix.", "cell": "Number 3 of 6. One cell's values scatter about the glass's.", "atoms_in_the_cell": {"Al": 21, "O": 62, "Si": 13, "Y": 3}, "structure": {"method": "A learned potential's quench, last relaxed in r²SCAN+rVV10 by our DFT code.", "cubic_cell_side_angstrom": 10.491, "positions_angstrom": {"Al": [[1.15, 8.17, 4.33], [7.88, 1.56, 3.64], [5.31, 5.96, 6.37], [2.38, 2.51, 9.35], [8.5, 9.69, 8.89], [2.84, 10.11, 10.27], [2.57, 7.67, 1.72], [6.73, 0.94, 6.21], [8.08, 6.0, 0.99], [3.22, 1.95, 1.83], [2.58, 3.5, 5.1], [4.02, 10.28, 6.45], [3.59, 4.53, 2.93], [0.67, 5.28, 3.55], [9.4, 8.21, 2.97], [10.12, 8.68, 0.35], [6.77, 4.48, 3.78], [10.35, 3.4, 0.76], [9.08, 5.08, 8.88], [4.73, 2.13, 4.12], [2.21, 4.77, 0.8]], "O": [[7.71, 4.03, 5.17], [8.52, 9.91, 0.19], [0.23, 6.99, 3.37], [10.18, 9.21, 4.53], [0.71, 4.57, 1.91], [1.94, 7.63, 8.22], [1.26, 7.33, 5.87], [4.13, 9.57, 9.16], [6.43, 1.7, 4.67], [10.21, 4.66, 4.86], [3.56, 6.09, 6.6], [6.15, 6.11, 4.83], [7.37, 1.77, 0.46], [9.04, 7.45, 1.31], [5.83, 9.87, 6.59], [7.81, 5.92, 9.72], [8.16, 8.67, 7.22], [3.4, 8.7, 6.23], [3.05, 6.0, 1.93], [8.26, 0.26, 5.75], [5.48, 8.04, 3.13], [1.33, 3.59, 10.24], [8.99, 5.39, 7.11], [9.36, 2.85, 6.79], [0.82, 1.85, 8.36], [1.04, 10.11, 0.02], [0.15, 5.97, 9.0], [0.42, 0.28, 6.26], [1.22, 7.5, 0.41], [5.66, 4.6, 7.48], [4.11, 0.54, 4.89], [7.15, 5.88, 2.59], [4.17, 3.18, 5.84], [2.84, 0.72, 7.38], [8.81, 0.85, 8.39], [8.74, 4.23, 1.03], [2.77, 5.73, 9.84], [5.41, 7.42, 10.38], [5.12, 4.01, 3.59], [4.76, 1.36, 2.44], [2.48, 8.44, 3.32], [8.02, 7.89, 3.98], [5.87, 1.91, 7.38], [3.46, 9.01, 1.02], [9.63, 1.39, 4.02], [2.0, 0.68, 2.29], [6.2, 4.2, 0.55], [7.63, 0.18, 2.59], [1.47, 2.69, 6.06], [7.44, 3.07, 2.74], [3.73, 3.25, 8.51], [3.42, 3.65, 1.34], [9.85, 8.55, 9.08], [2.32, 5.02, 4.21], [5.86, 7.24, 7.41], [10.33, 9.5, 2.01], [9.39, 3.38, 9.31], [3.02, 2.73, 3.59], [3.04, 1.36, 0.0], [6.65, 9.24, 8.96], [10.27, 1.71, 1.2], [5.93, 9.97, 0.76]], "Si": [[5.35, 8.99, 10.08], [9.09, 4.22, 5.91], [1.53, 6.69, 9.49], [7.37, 0.22, 1.02], [4.85, 3.15, 7.33], [6.66, 7.14, 3.63], [1.46, 1.34, 6.88], [2.67, 7.4, 6.74], [9.73, 0.22, 5.11], [9.63, 2.19, 8.24], [7.34, 3.25, 1.12], [0.64, 0.39, 1.48], [6.57, 8.66, 7.42]], "Y": [[9.97, 7.45, 7.23], [5.32, 5.49, 9.59], [4.31, 9.8, 3.0]]}}, "density": {"method": "The volume that VASP's r²SCAN+rVV10 gave after the learned potential's quench.", "known_error": "It was 4% from the measured density (root mean square) in 45 oxide glasses and dense films.", "g_per_cm3": 3.15}, "thermal_conductivity": {"method": "Calculated by the harmonic theory of Allen and Feldman, in r²SCAN+rVV10 without spin, by our plane-wave PAW DFT code. That relaxed the cell's atoms again at its volume, to 0.003 eV/Å, and found its force constants by perturbation theory, at 500 eV and Γ. They were interpolated to 4×4×4 wavevectors, with the long-ranged forces of the Born charges. A mode's diffusivity sums its couplings to the others by the heat flux, and we gave that sum's delta function a Gaussian's standard deviation of 1.5 meV, which is four spacings of the lower half of the modes. The modes have Bose–Einstein statistics, and the structure is frozen at every temperature. Anharmonicity, the long free paths of sound waves, any electrons' heat and a film's interfaces are left out.", "known_error": "It usually reads low, and it failed its check on films. For about 55 bulk oxide glasses at room temperature, it gave a median 0.8 of the measured value, and 0.65 to 1.1 for eight in ten. About a quarter of those were measured as diffusivities, which we multiplied by our own heat capacities. For 19 oxide and nitride films the median was 0.8 too, but that range was 0.5 to 1.6, and it predicted the changes between one laboratory's films no better than assuming none. In–Zn and In–Ga–Zn oxides read 0.45 to 0.75, and no oxide of Hf or Zr could be checked. Other temperatures are nearly unchecked, and the cold values can be much lower still, as Si₃N₄'s was at 100 K.", "at_300_k_w_per_m_k": 1.12, "along_x_y_and_z_at_300_k_w_per_m_k": [1.04, 1.21, 1.11], "by_temperature_w_per_m_k": {"100 K": 0.479, "150 K": 0.718, "200 K": 0.895, "250 K": 1.02, "300 K": 1.12, "400 K": 1.25, "500 K": 1.32, "600 K": 1.37}}, "dielectric_response": {"method": "Perturbation theory in r²SCAN+rVV10 by our DFT code, on a shifted 2×2×2 mesh, with the ions' part from the harmonic modes at Γ. One soft mode can dominate that part in a cell.", "known_error": "These weren't themselves checked against measurements. In 356 oxide cells both constants were a median 2% above those of a method in VASP, whose static constant erred by about 25% against measured oxides. That one was 1.6 to 1.8 times too high for five of nine films with much La or Zr, and only 0.4 to 0.6 of the four highest measured constants, those of Nb₂O₅, SrTa₂O₆, LaLuO₃ and a bismuth borate.", "electronic_dielectric_constant": 2.74, "static_dielectric_constant": 8.44, "mean_born_charges_e": {"Al": 2.8, "O": -1.8, "Si": 3.24, "Y": 3.66}}, "run_times": ["r²SCAN+rVV10 relaxation, perturbation theory with a field and Allen–Feldman sums in our DFT code (99 atoms): 352 s on 16 vCPUs (AMD EPYC)."]}